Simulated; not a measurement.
{"formula": "CsGeTaS5", "space_group": "P-1", "property": "dielectric response", "method": {"name": "r²SCAN perturbation theory for the field, and r²SCAN+rVV10 finite displacements for the vibrations, at 0 K", "program": "dft", "known_error": "In our tests against measurements, in r²SCAN, electronic permittivities over 5, in transition metals' compounds, were typically 16% too high (12 crystals)."}, "notes": ["In our tests on crystals that have gaps under 1.5 eV and no Pb or Bi, the electronic permittivity was up to 40% off.", "The indices and the reflectance, at normal incidence, hold well below the gap and above the vibrations, and the polarisability is by Clausius and Mossotti's relation. A single permittivity is a mean over directions, and the single index and the reflectance follow from the mean electronic permittivity. The principal indices are listed lowest first, and the birefringence is their spread.", "Tensors have x along a and y in the plane of a and b, and a Born tensor is that of the atom at its site's listed position, with a row for each direction of the field. An element's sites are numbered in the structure's order.", "The listed frequencies are harmonic, at Γ and transverse, with each degenerate set given once, and a negative one is imaginary. Stability away from Γ wasn't calculated.", "The values leave out spin–orbit coupling.", "The remaining notes are on the crystal's structure and ground state.", "The gap in r²SCAN+rVV10 is typically 20 to 30% too narrow, by our tests."], "caution": "Some of these results are doubtful; see the notes after them.", "values": {"static_permittivity": null, "electronic_permittivity": 6.4, "ionic_permittivity": null, "refractive_index": 2.53, "principal_refractive_indices": [2.026, 2.478, 2.991], "birefringence": 0.965, "reflectance_below_the_gap": 0.188, "electronic_polarisability_Å3_per_formula_unit": 31.8, "static_permittivity_tensor": null, "electronic_permittivity_tensor": [[8.93, 0.03, 0.21], [0.03, 4.49, -0.8], [0.21, -0.8, 5.77]], "born_charges_e": [{"site": "Cs", "mean": 1.45, "tensor": [[1.45, 0.01, -0.02], [0.03, 1.51, 0.05], [0.01, -0.06, 1.41]]}, {"site": "Ge", "mean": 2.95, "tensor": [[2.69, 0.06, 0.21], [0.14, 2.31, -1.25], [-0.01, -1.85, 3.84]]}, {"site": "Ta", "mean": 6.24, "tensor": [[11.7, 0.09, 0.32], [-0.04, 2.2, -0.96], [0.64, -0.14, 4.83]]}, {"site": "S1", "mean": -2.86, "tensor": [[-6.03, -0.42, -0.07], [-0.3, -1.47, 0.14], [-0.26, -0.07, -1.07]]}, {"site": "S2", "mean": -1.87, "tensor": [[-1.8, 0.18, -0.57], [0.2, -0.9, 0.62], [-0.37, 0.35, -2.9]]}, {"site": "S3", "mean": -1.87, "tensor": [[-1.68, -0.18, 0.37], [-0.29, -0.89, 0.76], [0.27, 0.63, -3.04]]}, {"site": "S4", "mean": -1.51, "tensor": [[-1.09, 0, -0.11], [-0.03, -1.4, 0.54], [0, 0.89, -2.06]]}, {"site": "S5", "mean": -2.54, "tensor": [[-5.24, 0.26, -0.12], [0.29, -1.36, 0.1], [-0.29, 0.26, -1.01]]}], "infrared_active_frequencies_cm-1": [-94, 53, 59, 65, 78, 119, 127, 132, 156, 169, 190, 200, 258, 266, 300, 327, 340, 385, 390, 405, 429], "permittivity_that_each_adds": null, "other_optical_frequencies_cm-1": [44, 50, 63, 69, 79, 84, 111, 122, 132, 141, 155, 174, 195, 214, 246, 248, 269, 295, 326, 374, 379, 387, 414, 425], "highest_polar_longitudinal_frequency_cm-1": 436}, "structure": {"cell": {"a": 7.036, "b": 7.181, "c": 9.189, "alpha": 69.43, "beta": 77.63, "gamma": 74.09}, "sites": [["Cs", "2i", 0.0921, 0.3666, 0.3175], ["Ge", "2i", 0.4786, 0.7036, 0.3749], ["Ta", "2i", 0.2606, 0.9712, 0.9949], ["S", "2i", 0.0671, 0.7736, 0.9663], ["S", "2i", 0.1918, 0.8695, 0.2897], ["S", "2i", 0.2832, 0.1265, 0.7054], ["S", "2i", 0.4261, 0.6162, 0.6396], ["S", "2i", 0.4268, 0.2467, 0.9945]], "relaxed_in": "r²SCAN+rVV10", "starting_structure": "a calculated one from the Materials Project"}, "ground_state": {"method": "r²SCAN+rVV10", "program": "dft", "energy_above_hull_meV_per_atom": 0, "magnetic_order": "none"}, "notes_on_the_results": {"notes": ["The least direct gap is only 1.25 eV in r²SCAN+rVV10, whose gaps are usually too narrow, so the electronic permittivity and the figures that grow with it may be too large. In our tests r²SCAN's ε∞ was 7% above measurement in GaAs, but 29% in Cu₂O, whose band edge has d states.", "The static permittivity is too unsure to count as a result. A vibration at Γ is imaginary, at 94i cm⁻¹, so in r²SCAN+rVV10 the crystal would distort, unless zero-point motion or heat holds it. The ions' response holds only at a minimum. Moving the atoms along the vibration at 94i cm⁻¹ would lower the space group to P1. From the electrons and the real vibrations alone, the static permittivity would be principal values of 5.94, 12.9 and 19.0, with a mean of 12.6. That leaves out a polar vibration that came out imaginary or at zero, so a real crystal's value may be far higher for a field along that vibration's dipole.", "The lowest optical vibration's kinetic energy is 54% S and 42% Ta, and the highest one's 74% S and 25% Ge.", "By site, the lowest vibration's kinetic energy is 42% Ta, 24% S1 and 24% S5.", "The structure's symmetry forbids piezoelectricity."]}, "run_times": {"this_property": ["r²SCAN+rVV10 finite-difference Γ-point phonons with their ground state (16 atoms, 60 k-points): 6.0 min on 16 vCPUs (Intel Xeon).", "r²SCAN DFPT permittivity and Born charges with their ground state (16 atoms, 60 k-points, further k-points of its own for the field's response): 85 s on 16 vCPUs (AMD EPYC).", "Together these used 2.0 vCPU-hours."]}}